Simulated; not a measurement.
{"formula": "Ba2Cu2PaS5", "space_group": "C2/m", "property": "magnetic ground state among collinear orders", "method": {"name": "r²SCAN", "program": "dft", "known_error": "On compounds of Ce, Yb and the actinides in our tests, it told rightly whether a magnet has a net moment or is an antiferromagnet in 29 of 41, and gave moments to 30 of 43 that have no magnetic order. Its competing phases and elements may have used any of our builds. Put on one zero, their energies agreed within 0.13 meV per atom in nine of ten, but about one magnetic run in fifty ended in another state."}, "notes": ["The moments are spins alone, and a site's is that within a sphere whose radius is about 0.4 of its atom's shortest bond.", "The values with spin–orbit coupling rest on a further run, with no atom moved and the spins started along c. All the others leave it out.", "Few compounds of Pa have been made, so a missing competing phase is likelier than usual.", "A partly filled 5f shell has several states in r²SCAN, and a calculation can end in one that is up to 0.1 eV per atom above the lowest, with another gap and another ranking of the magnetic orders.", "The moments on protactinium are the spins alone, without the orbital moment, which opposes the spin and is usually as large or larger. The real moments on protactinium, and their order, may be quite different, or they may vanish.", "r²SCAN puts the filled 5f levels of protactinium too high and the empty ones too low, so the real gap may be much wider than r²SCAN's."], "caution": "Some of these results are doubtful; see the notes after them.", "values": {"magnetic_order": "antiferromagnetic", "kind_of_order_is_decided_in_this_method": true, "net_moment_μB_per_formula_unit": 0.0, "site_moments_μB": {"Pa": [0.7, -0.7]}, "with_spin_orbit": {"sizes_of_spin_moments_μB": {"Pa": 0.64}}, "without_it_on_the_same_k_points": {"sizes_of_spin_moments_μB": {"Pa": 0.7}}}, "structure": {"cell": {"a": 13.727, "b": 4.036, "c": 9.375, "beta": 115.87}, "sites": [["Ba", "4i", 0.1762, 0, 0.7006], ["Cu", "4i", 0.4478, 0, 0.7022], ["Pa", "2a", 0, 0, 0], ["S", "2d", 0, 0.5, 0.5], ["S", "4i", 0.1439, 0, 0.3076], ["S", "4i", 0.388, 0, 0.0682]], "relaxed_in": "r²SCAN", "starting_structure": "a guess, made by putting other elements into another crystal's structure, and relaxing or resizing it with learned potentials"}, "ground_state": {"method": "r²SCAN", "program": "dft", "energy_above_hull_meV_per_atom": 0}, "notes_on_the_results": {"notes": ["By their coarse meshes of k-points, the list's energies can be several meV off.", "Spins are parallel out to 4.04 Å, and opposed in all of the Pa–Pa pairs at 7.15 Å and in none at 8.07 Å.", "This is the lowest state found from ten collinear starts. The list's distances and energies, per Pa, are from rougher runs with fewer k-points, on the structure relaxed from parallel spins. With the full k-points, and relaxed only where that promised a gain, this state lies 5.7 meV per Pa below parallel spins. Relaxing this order promised next to no gain, so its structure is the one to which the parallel start relaxed. The list leaves out further states, from −1.7 up."]}}